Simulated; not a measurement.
{"formula": "HgCdS2", "space_group": "R3m", "property": "Seebeck coefficient against doping and temperature", "of": {"carriers": "electrons"}, "method": {"name": "Boltzmann equation at a constant relaxation time, on r²SCAN's bands with spin–orbit coupling and without rVV10", "program": "The DFT code and BoltzTraP2 26.3.1", "known_error": "In our tests on 18 doped crystals with gaps under 1 eV in r²SCAN, it missed 76 measured coefficients by 24 μV/K in the median, and nine in ten by under 100."}, "notes": ["BoltzTraP2 interpolated the bands from 242 k-points that symmetry leaves distinct, and misses further points near the edges by about 2 meV.", "The undoped values hang on the gap, and the coefficient above all on the assumption that electrons and holes have the same relaxation time. At 300 K they hold only for a perfect crystal, since a real one's defects can outnumber so few carriers. At 300 K the coefficient can be tens of μV/K off, since the sums count no state over 18 kT from the Fermi level.", "Each mass is that of one parabolic band with as many electrons and the same conductivity or Seebeck coefficient. Those are of the electrons alone, and count the undoped crystal's own among them.", "The values without an axis are for grains of all orientations side by side.", "While one sign of carrier conducts, the coefficient depends on how the relaxation time changes with energy, and not on its length. The second set of values has scattering in proportion to the density of states, which in doped crystals missed measurements by more, nearly always falling short, and sometimes had the wrong sign.", "The highest power factor is sought among the dopings of 10¹⁷ to 10²¹ per cm³ that give the coefficient the carriers' own sign, and leave the Fermi level within 0.5 eV of the gap.", "Doping only moves the Fermi level in the static crystal's bands, which is crude at 10²¹ per cm³. Phonon drag and polarons are left out, and whether the crystal can be so doped or so heated isn't calculated."], "caution": "Some of these results are doubtful; see the notes after them.", "values": {"net_doping_per_cm3": [1e+18, 1e+19, 1e+20, 1e+21], "seebeck_coefficient_microvolt_per_K": {"300 K": [-174, -58, null, null], "600 K": [-264, -112, null, null], "900 K": [-229, -157, null, null]}, "seebeck_coefficient_with_scattering_by_density_of_states_microvolt_per_K": {"300 K": [-119, -20, null, null], "600 K": [-197, -50, null, null], "900 K": [-206, -84, null, null]}, "seebeck_coefficient_by_axis_microvolt_per_K": {"a": {"300 K": [-174, -58, null, null], "600 K": [-264, -112, null, null], "900 K": [-224, -157, null, null]}, "c": {"300 K": [-174, -58, null, null], "600 K": [-265, -112, null, null], "900 K": [-239, -158, null, null]}}, "conductivity_over_relaxation_time_1e18_per_ohm_m_s": {"300 K": [0.32, 2.4, null, null], "600 K": [0.28, 2.2, null, null], "900 K": [0.43, 2.1, null, null]}, "conductivity_over_relaxation_time_by_axis_1e18_per_ohm_m_s": {"a": {"300 K": [0.33, 2.5, null, null], "600 K": [0.29, 2.3, null, null], "900 K": [0.45, 2.2, null, null]}, "c": {"300 K": [0.29, 2.2, null, null], "600 K": [0.25, 2.0, null, null], "900 K": [0.39, 1.9, null, null]}}, "undoped_seebeck_coefficient_microvolt_per_K": {"300 K": -680, "600 K": -316, "900 K": -198}, "undoped_seebeck_coefficient_with_scattering_by_density_of_states_microvolt_per_K": {"300 K": -812, "600 K": -378, "900 K": -238}, "undoped_seebeck_coefficient_by_axis_microvolt_per_K": {"a": {"300 K": -650, "600 K": -304, "900 K": -190}, "c": {"300 K": -752, "600 K": -346, "900 K": -219}}, "undoped_conductivity_over_relaxation_time_1e18_per_ohm_m_s": {"300 K": 8.6e-05, "600 K": 0.035, "900 K": 0.31}, "undoped_conductivity_over_relaxation_time_by_axis_1e18_per_ohm_m_s": {"a": {"300 K": 9.2e-05, "600 K": 0.037, "900 K": 0.33}, "c": {"300 K": 7.6e-05, "600 K": 0.031, "900 K": 0.28}}, "undoped_carriers_of_each_sign_per_cm3": {"300 K": 230000000000000.0, "600 K": 1.1e+17, "900 K": 1.2e+18}, "fermi_level_above_the_conduction_band_bottom_eV": {"300 K": [0.03, 0.18, null, null], "600 K": [-0.02, 0.16, null, null], "900 K": [-0.05, 0.13, null, null]}, "conductivity_mass_in_electron_masses": {"300 K": [0.088, 0.12, null, null], "600 K": [0.1, 0.13, null, null], "900 K": [0.12, 0.14, null, null]}, "seebeck_mass_in_electron_masses": {"300 K": [0.076, 0.091, null, null], "600 K": [0.084, 0.096, null, null], "900 K": [0.094, 0.1, null, null]}, "highest_power_factor_over_relaxation_time_1e10_W_per_m_K2_s": {"300 K": 1.0, "600 K": 2.8, "900 K": 5.3}, "doping_at_that_power_factor_per_cm3": {"300 K": 2e+18, "600 K": 7e+18, "900 K": 2e+19}, "seebeck_coefficient_at_that_power_factor_microvolt_per_K": {"300 K": -134, "600 K": -128, "900 K": -118}, "gap_of_these_bands_eV": 0.51}, "structure": {"cell": {"a": 4.156, "c": 20.303}, "sites": [["Hg", "3a", 0, 0, 0], ["Cd", "3a", 0, 0, 0.4991], ["S", "3a", 0, 0, 0.1258], ["S", "3a", 0, 0, 0.624]], "relaxed_in": "r²SCAN+rVV10", "starting_structure": "a calculated one from the Alexandria database"}, "ground_state": {"method": "r²SCAN+rVV10", "program": "dft", "energy_above_hull_meV_per_atom": 25, "magnetic_order": "none"}, "notes_on_the_results": {"notes": ["The undoped crystal's own electrons and holes change the coefficient by 10 μV/K or more up to 10¹⁸ per cm³ at 900 K, and the second set's often at heavier doping and lower temperature too. Those values hang on the gap, and on giving electrons and holes the same relaxation time. r²SCAN usually makes a gap too narrow. HSE06 gives these bands a gap of 1.11 eV.", "The bands have a gap of 0.51 eV, against a gap of 0.54 eV without spin–orbit coupling.", "Within 0.3 eV of their bottom, the conduction bands have minima at Γ (one valley).", "A null Seebeck coefficient at one doping is where the Fermi level would lie over 0.5 eV beyond the gap, which wasn't calculated.", "The remaining notes are on the crystal's structure and ground state.", "In r²SCAN+rVV10, a gap as narrow as this crystal's is often half the real one, or less."]}, "run_times": {"this_property": ["r²SCAN single point, 2 runs (4 atoms): 5 s (108 k-points) and 9 s (392 k-points) on 4 vCPUs (AMD EPYC).", "r²SCAN single point with band energies, 4 runs (4 atoms, 256 k-points): from 8 s (bands at 15 k-points) to 16 s (bands at 150 k-points) on 4 vCPUs (AMD EPYC), summing to 41 s.", "r²SCAN+SOC single point with band energies, 2 runs (4 atoms, 196 k-points): 11 s (bands at 48 k-points) and 11 s (bands at 18 k-points) on 4 vCPUs (AMD EPYC).", "r²SCAN+SOC single point with band energies, 2 runs (4 atoms, 196 k-points): 10 s (bands at 84 k-points) and 12 s (bands at 112 k-points) on 16 vCPUs (AMD EPYC).", "BoltzTraP2, band interpolation and Boltzmann transport (4 atoms, 12 bands, 242 irreducible k-points): 16 s on 4 vCPUs (Intel Xeon).", "BoltzTraP2, band interpolation and search for valleys (4 atoms, 12 bands, 242 irreducible k-points): 17 s on 4 vCPUs (Intel Xeon).", "Together these used 13 vCPU-minutes."]}}